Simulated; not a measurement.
{"reaction": "VI → V + I", "what": "Loss of I from vanadium monoiodide as a radical, in the gas", "about": "Each species is calculated as one uncharged molecule in vacuum, in its lowest form found, whatever its form in a real solid, liquid or vapour. Molecules are chosen to fill series, and some have never been made.", "series": ["Loss of I from MI as a radical, in the gas", "Loss of X from VX as a radical, in the gas", "Loss of I from VIₙ as a radical, in the gas"], "method": {"program": "The DFT code, in Gaussian basis sets, with all electrons and scalar relativity (X2C).", "structures": "Shapes, conformers and spins were searched with the learned potential OrbMol-v2. The lowest few of each spin were then relaxed in PBE0-D3(BJ), which also gave the harmonic vibrations. That used x2c-TZVPPall on C and H, and the energies' basis on other atoms.", "energies": "Single points on those structures, each with a search for lower electronic states, in x2c-TZVPPall (quadruple zeta from K on) with added diffuse functions, and with no counterpoise correction. Open shells are unrestricted, and so is a singlet where that lowers it. Each species has the spin that is lowest in ωB97M-V, which is the main method. ωB97M(2) is a double hybrid. Its second-order term can fail badly for a partly filled d shell, above all in the first row.", "CCSD(T)": "On restricted Hartree–Fock orbitals, in x2c-TZVPPall, plus MP2's change on going to x2c-QZVPPall with added diffuse functions. Hf to Hg instead have cc-pwCVTZ-PP and cc-pwCVQZ-PP, with core potentials. The valence is correlated, with any shells just under it, and the rest is frozen. It isn't extrapolated to a complete basis.", "thermal_terms": "An ideal gas at 1 bar, of rigid rotors with PBE0-D3(BJ)'s unscaled harmonic vibrations. The entropy of modes under about 100 cm⁻¹ is damped by Grimme's formula. Only one conformer counts, so entropies and free energies of floppy molecules are rough. All the methods share these terms, and the spin–orbit shift.", "charges_and_bond_orders": "Intrinsic charges and spin populations come from the DFT code's own form of intrinsic atomic orbitals, and bond orders are Wiberg–Mayer indices in similar orbitals.", "spin_orbit_coupling": "Only degenerate radicals' first-order lowering is counted, from their PBE0 orbitals, or for a free atom from the DFT code's built-in PBE atom."}, "check_against_measurements": "On 30 measured transition metals' bond enthalpies (nearly all to F, Cl or methyl, and none of them to Zr or Hf), ωB97M-V is off by a mean of 18 kJ/mol (4.8%), and passes the marks that were set beforehand. Its changes between like molecules are 23% off, and 47 of the 49 clear ones have the right sign. The other methods' mean errors are PBE0-D3(BJ) 3.7%, r²SCAN-D4 6.2%, ωB97M(2) 5.3%, CCSD(T) 3.8% on 25. CCSD(T)'s leaves out 1 case with a free Cu atom or opposed spins, withheld by a rule made after this check showed that such values can be far off.", "check_of_the_search": "Of 139 random reactions that were searched again, with 2.5 times the effort and other random starts, 0 of 263 species and 2 of 32 saddles came out over 4 kJ/mol lower. The largest fall in a barrier was 41 kJ/mol (13%). The reaction enthalpies moved by a mean of 0.1 kJ/mol (0.04%). That leaves out 1 whose repeat hadn't ended.", "doubts": ["Some of these results are doubtful; see the notes after them."], "products_less_reactants": {"enthalpy_at_298_K_kJ_per_mol": {"ωB97M-V": 279.3, "PBE0-D3(BJ)": 329.7, "r²SCAN-D4": 346.4, "ωB97M(2)": 286.2, "CCSD(T)": 271.3}, "agreement": "The 5 values agree on its sign. They span 75 kJ/mol, or 27% of ωB97M-V's.", "its_parts_kJ_per_mol": {"ωB97M-V electronic energy": 311.7, "spin–orbit shift": -33.8, "PBE0-D3(BJ) zero-point energy": -1.5, "heating to 298 K": 2.9}, "PBE0-D3(BJ)_entropy_at_298_K_J_per_mol_K": 89, "ωB97M-V_Gibbs_energy_at_1_bar_kJ_per_mol": {"298 K": 253, "500 K": 234, "700 K": 215}, "D3(BJ)_dispersion's_part_of_PBE0's_value_kJ_per_mol": 4.9}, "the_broken_bond_in_PBE0-D3(BJ)": {"ligand": "I", "distances_Å": {"V–I": 2.577}, "bond_order": 0.8, "relaxed_force_constant_N_per_m": 137, "ligand's_intrinsic_charge_e": -0.55, "ligand's_Bader_charge_e": -0.64, "electronic_energy_to_part_the_unrelaxed_fragments_kJ_per_mol": 360, "their_relaxation_afterwards_kJ_per_mol": {"the rest": 0, "the ligand": 0}}, "ceilings_on_the_rate": {"method": "A rough ceiling, as no path was searched: the equilibrium constant, times the rate at which the two products would rejoin if every collision of hard spheres 5 Å across did so, and at most kT/h. A barrier to rejoining, a change of spin or the need to line up makes the real rate lower, perhaps by powers of ten. It's the forward rate alone, in the high-pressure limit, so a small molecule at a reactor's pressure can be far slower, and a surface far faster. The rates aren't checked against measurements, and an error of 10 kJ/mol changes one 8-fold at 300 °C. The methods share their entropies, whose error can be tenfold too, and isn't in the spread.", "200 °C": {"log10_of_the_rate_per_s": {"ωB97M-V": -16.3, "PBE0-D3(BJ)": -21.9, "r²SCAN-D4": -23.7, "ωB97M(2)": -17.1, "CCSD(T)": -15.4}, "spread_across_methods_in_powers_of_ten": 8.3, "in_ωB97M-V": {"set_by": "the products' parting", "ΔH_kJ_per_mol": 281, "log10_of_the_prefactor_of_exp(−ΔH/RT)_per_s": 14.6}}, "300 °C": {"log10_of_the_rate_per_s": {"ωB97M-V": -11.0, "PBE0-D3(BJ)": -15.6, "r²SCAN-D4": -17.1, "ωB97M(2)": -11.6, "CCSD(T)": -10.2}, "spread_across_methods_in_powers_of_ten": 6.8, "in_ωB97M-V": {"set_by": "the products' parting", "ΔH_kJ_per_mol": 281, "log10_of_the_prefactor_of_exp(−ΔH/RT)_per_s": 14.7}}, "400 °C": {"log10_of_the_rate_per_s": {"ωB97M-V": -7.2, "PBE0-D3(BJ)": -11.1, "r²SCAN-D4": -12.4, "ωB97M(2)": -7.7, "CCSD(T)": -6.6}, "spread_across_methods_in_powers_of_ten": 5.8, "in_ωB97M-V": {"set_by": "the products' parting", "ΔH_kJ_per_mol": 282, "log10_of_the_prefactor_of_exp(−ΔH/RT)_per_s": 14.7}}}, "species": [{"species": "VI", "name": "vanadium monoiodide", "formula": "IV", "spin": "quintet", "⟨S²⟩_in_ωB97M-V": 6.01, "spins_tried": ["singlet", "triplet", "quintet"], "electronic_energies_of_other_low_spins_over_this_one_kJ_per_mol": {"broken-symmetry triplet (a mixture of spins, with ⟨S²⟩ = 2.88 in ωB97M-V)": {"ωB97M-V": 60.9, "PBE0-D3(BJ)": 84.8, "r²SCAN-D4": 85.3, "ωB97M(2)": 62.5}}, "starts_relaxed": {"by the learned potential": 22, "by DFT, until clearly higher": 3}, "in_PBE0-D3(BJ)": {"bonds_to_the_centre": [{"ligand": "I", "count": 1, "distances_Å": {"V–I": 2.577}, "bond_order": 0.8, "relaxed_force_constant_N_per_m": 137, "ligand's_intrinsic_charge_e": -0.55}], "centre's_charge_e": {"intrinsic": 0.55, "Bader": 0.64}, "centre's_intrinsic_spin_population": 4.02, "dipole_moment_D": 4.92, "highest_filled_level_eV": -5.66, "orbital_gap_eV": 3.11, "zero_point_energy_kJ_per_mol": 1.5, "entropy_at_298_K_J_per_mol_K": 273, "strongest_harmonic_infrared_bands_[cm⁻¹,km/mol]": [[253, 18]], "atoms_Å": "V 0.000 0.000 0.000; I 0.539 0.901 2.353"}}, {"species": "V", "name": "vanadium atom", "formula": "V", "spin": "quartet", "⟨S²⟩_in_ωB97M-V": 3.753, "spins_tried": ["doublet", "quartet", "sextet"], "electronic_energies_of_other_low_spins_over_this_one_kJ_per_mol": {"sextet": {"ωB97M-V": 9.8, "PBE0-D3(BJ)": -41.3, "r²SCAN-D4": -51.1, "ωB97M(2)": 23.9}}, "in_PBE0-D3(BJ)": {"centre's_intrinsic_spin_population": 3.0, "dipole_moment_D": 0.0, "highest_filled_level_eV": -4.8, "orbital_gap_eV": 1.95, "zero_point_energy_kJ_per_mol": 0.0, "entropy_at_298_K_J_per_mol_K": 182, "atoms_Å": "V 0.000 0.000 0.000"}}, {"species": "I", "name": "iodine atom", "formula": "I", "smiles": "[I]", "spin": "doublet", "⟨S²⟩_in_ωB97M-V": 0.753}], "notes_on_the_results": {"doubts": ["The methods disagree on the spin of V: the sextet is lower in PBE0-D3(BJ) and r²SCAN-D4. Every value is for the quartet.", "CCSD(T) is unsure for VI, whose T1 diagnostic is 0.061."]}, "run_times": ["search over shapes, conformers and spins, with the learned potential OrbMol-v2 (2 atoms): 11 s on 4 vCPUs (AMD EPYC).", "PBE0-D3(BJ) relaxations and vibrations, in the DFT code, 3 runs (1 to 2 atoms): 6 to 664 s each on 4 vCPUs (AMD EPYC).", "single points in four functionals, with PBE0's charges and bond orders, in the DFT code, 5 runs (1 to 2 atoms): 7 to 137 s each on 4 vCPUs (AMD EPYC).", "PBE0 single points without and with spin–orbit coupling, in the DFT code, 3 runs (1 to 2 atoms): 4 to 49 s each on 4 vCPUs (AMD EPYC).", "CCSD(T) in a triple-zeta basis, and MP2 in a quadruple-zeta one, in the DFT code, 3 runs (1 to 2 atoms): 5 to 91 s each on 4 vCPUs (AMD EPYC).", "PBE0-D3(BJ) single points of the two unrelaxed fragments, in the DFT code (1 atoms): 8 s on 4 vCPUs (AMD EPYC)."]}